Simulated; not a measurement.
{"material": "amorphous SiO₂/largely crystalline HfO₂ with an oxide layer of 75% Te and 25% Dy", "family": "dipole layers between amorphous silica and largely crystalline hafnia", "design": {"dopant": "Te", "codopant": "Dy", "share": 25}, "added_cations_1e14_per_cm2": {"Dy": 1.81, "Te": 5.44}, "method": "Learned potentials made this structure. NEP89 quenched the two films, and PET-MAD relaxed them, and then, with every mass set to 25 u, melted the middle of the stack at 5000 K, held it at 3200 K for 4.5 ps, cooled it to 1400 K in 9 ps and then to 100 K, and relaxed it. r²SCAN in our DFT code at 500 eV (PAW, Γ point, dipole correction) then relaxed it for up to 12 steps, towards 0.12 eV/Å. Atoms tagged 0 stayed where the potentials put them, and those tagged 2 moved as one body. The undoped stacks' and crystalline oxides' values were calculated beforehand in our DFT code, with the same PAW files. A threshold shift is the vacuum step of a blank, which is the same stack with a layer of HfO₂, less this stack's. The learned potential is poor for open 4f shells, so it melted Y in place of Dy, and only the DFT relaxation tells the two apart. There Dy is trivalent, with its 4f electrons held in the core, so their levels are left out of the gap.", "check_against_measurements": "This method missed its check: for six elements, differences between mean shifts were 0.32 V off, where 0.25 was allowed and predicting no change gives 0.44. That supports a large change's direction, and not its size. The other quantities are unchecked. Measured with Dy alone, in other stacks: about −0.25 V from a 1 nm cap, of which an unknown share reached the interface (Van Elshocht et al., Journal of Vacuum Science and Technology B 27, 209, 2009). No measured shift was compared for Te.", "limits": "There is no silicon channel, gate metal or fixed charge, and the layer was put at the interface by hand. The potentials have no explicit long-range electrostatics. PET-MAD's energies favour large dipoles more than r²SCAN's do, so it probably exaggerates differences between layers. The slab's free faces can set its gap. The melt's height is fixed by an assumed volume for each oxide, which the added thickness mostly repeats.", "note": "This is one small glass. Its step scatters from glass to glass by 0.6 to 1.2 V, depending on the layer, so only the mean of many is a prediction. A state's shares are as our DFT code divides it among the atoms, and another division would give other shares.", "caution": "Some of these results are doubtful; see the notes after them.", "zero_of_the_shifts": "The blank only adds HfO₂ to HfO₂, which should shift nothing, yet its vacuum step lies 0.26 ± 0.05 V from that of the stack with no layer, for an unknown cause. So the zero of these shifts is unsure by about that much, and those from the blank were mostly more negative than the measured ones.", "threshold_shift_of_all_cells_V": {"mean": -0.775, "standard_error": 0.076, "cells": 127, "mean_from_the_stack_with_no_layer": -0.503}, "r2SCAN": {"vacuum_step_hafnia_less_silica_eV": -1.191, "slab_gap_eV": 3.826, "highest_filled_state_shares": {"Si": 0.0, "O": 0.95, "Hf": 0.04, "Te": 0.0, "Dy": 0.0}, "lowest_empty_state_shares": {"Si": 0.02, "O": 0.46, "Hf": 0.04, "Te": 0.48, "Dy": 0.01}, "threshold_shift_V": -1.211, "largest_force_left_eV_per_angstrom": 0.081, "dopants": {"Dy": {"effective_coordination_number": 6.69, "oxygen_bond_angstrom": 2.282, "share_of_its_oxygens_on_Si": 0.07, "share_of_its_oxygens_on_Hf": 0.86}, "Te": {"effective_coordination_number": 3.23, "oxygen_bond_angstrom": 1.924, "share_of_its_oxygens_on_Si": 0.4, "share_of_its_oxygens_on_Hf": 0.45}}, "Si_O_Si_bridges": 43, "oxygens_on_one_Si": 10, "O_O_bonds": 0}, "structure_from_the_learned_potentials": {"cell_angstrom": [10.5, 10.5, 30.0], "elements": "Si O O O O O Si Si Si O O Si O O O O Si O Si O O Si Si O O O Si O O Si O O Si Si O Si O Si O O Si Si Si O O O O O Si O O O O O O O O O Si O O O Si O Si O Si O O O Si O Hf Hf Hf O O O O O O O O O O O O Hf Hf Hf O O Hf Hf Hf O Hf Hf O Hf Hf O O O O O Hf O O O Hf Hf O Hf O O O Hf O Hf O O O O O O O O Hf O O O O O O Hf Hf Hf O Hf O O O O Te O Te Dy O O Te O Te O O O O O O Te O O O Dy O O Te", "tags": "11100010111010010101100000010100011110001100100101010010101101101001010122221122211221111112112221212121112211112111221221111222221221212221112211111111111111111111111", "positions_angstrom": [[8.558, 4.376, 11.14], [8.88, 5.428, 9.974], [7.422, 9.236, 9.9], [1.648, 9.165, 5.721], [3.771, 7.743, 5.343], [7.476, 1.032, 5.984], [3.165, 2.34, 12.004], [8.667, 5.42, 8.397], [7.098, 4.703, 13.884], [3.688, 2.162, 13.535], [7.214, 3.52, 10.566], [5.131, 8.196, 6.13], [1.23, 8.922, 11.61], [7.151, 5.95, 8.278], [3.136, 3.356, 7.287], [6.041, 6.934, 16.749], [9.757, 3.975, 6.375], [8.002, 4.853, 12.57], [4.71, 3.02, 7.259], [4.568, 2.654, 11.225], [1.661, 4.34, 9.514], [0.182, 9.459, 6.337], [2.316, 7.725, 6.04], [6.136, 0.165, 8.007], [9.752, 8.157, 6.0], [8.655, 4.036, 7.564], [6.038, 0.501, 6.447], [4.862, 9.662, 10.366], [9.465, 2.635, 5.57], [1.193, 4.594, 11.093], [4.958, 1.707, 6.321], [1.26, 6.576, 5.62], [10.224, 6.617, 6.185], [4.51, 8.236, 11.12], [9.247, 9.744, 15.54], [5.878, 2.604, 10.235], [8.109, 4.388, 15.102], [5.891, 5.716, 7.289], [1.317, 1.88, 8.588], [0.708, 3.971, 7.092], [6.189, 10.257, 9.571], [5.168, 2.18, 14.184], [0.189, 0.71, 8.747], [9.818, 6.382, 7.756], [5.738, 8.593, 14.807], [0.458, 9.828, 7.913], [9.933, 0.17, 5.621], [6.505, 1.128, 10.363], [9.016, 1.282, 6.338], [2.308, 0.976, 11.652], [6.062, 6.858, 6.114], [0.067, 0.405, 10.341], [9.345, 1.273, 7.958], [4.539, 5.926, 8.18], [3.635, 7.44, 10.018], [2.402, 7.455, 7.65], [1.474, 6.151, 11.64], [9.585, 5.311, 5.447], [0.959, 0.018, 11.661], [6.368, 6.106, 14.18], [4.741, 8.423, 7.701], [5.946, 7.605, 11.567], [1.885, 7.616, 12.375], [5.104, 2.772, 8.803], [5.517, 6.992, 15.249], [5.697, 9.625, 5.624], [1.774, 3.389, 8.157], [10.169, 3.966, 11.387], [5.662, 4.224, 6.689], [7.842, 4.616, 18.648], [3.788, 7.325, 8.457], [6.076, 3.419, 13.706], [4.351, 4.467, 24.217], [7.852, 9.719, 24.235], [6.101, 1.802, 23.12], [7.851, 0.687, 22.843], [2.587, 7.327, 21.003], [4.866, 2.364, 18.895], [6.103, 8.425, 24.604], [4.352, 3.214, 22.632], [7.855, 8.468, 22.65], [9.594, 4.601, 20.44], [6.289, 0.014, 17.028], [6.099, 5.614, 24.65], [6.098, 0.368, 24.656], [2.736, 1.904, 17.539], [6.281, 9.818, 20.452], [2.572, 6.2, 19.248], [4.362, 8.756, 20.519], [4.206, 3.346, 17.2], [6.158, 7.362, 20.96], [4.351, 0.686, 22.835], [9.76, 5.87, 18.727], [0.854, 3.559, 20.521], [4.351, 9.721, 24.232], [0.851, 0.688, 22.836], [0.851, 4.468, 24.222], [7.805, 3.413, 20.504], [4.354, 8.466, 22.648], [6.105, 0.766, 19.12], [7.85, 4.466, 24.22], [1.071, 4.744, 18.732], [2.601, 0.371, 24.653], [0.135, 1.656, 15.592], [8.403, 9.756, 18.582], [4.066, 4.771, 18.728], [2.603, 7.056, 23.129], [9.598, 3.175, 24.595], [9.578, 2.096, 21.035], [2.564, 9.802, 20.772], [4.393, 3.541, 20.541], [0.816, 8.662, 20.574], [9.604, 8.427, 24.606], [7.913, 8.485, 20.557], [6.105, 4.572, 20.581], [9.559, 9.858, 20.891], [7.852, 5.942, 22.837], [9.6, 1.805, 23.124], [7.928, 7.288, 18.822], [9.603, 7.058, 23.13], [2.603, 5.615, 24.65], [4.257, 10.298, 19.003], [4.226, 7.436, 19.058], [9.548, 7.313, 21.015], [2.624, 2.084, 20.813], [2.602, 3.175, 24.588], [0.847, 3.214, 22.638], [9.602, 0.37, 24.657], [2.601, 1.804, 23.118], [7.851, 3.215, 22.635], [2.36, 6.925, 17.093], [9.601, 5.615, 24.65], [0.853, 5.939, 22.836], [0.811, 10.125, 18.968], [0.852, 8.465, 22.648], [9.627, 0.742, 19.479], [0.851, 9.722, 24.231], [6.102, 7.057, 23.128], [6.1, 3.173, 24.589], [2.486, 0.767, 19.259], [7.9, 1.887, 19.047], [6.124, 2.013, 20.979], [4.353, 5.94, 22.831], [2.601, 8.427, 24.602], [2.176, 6.168, 15.427], [9.687, 4.514, 17.078], [7.547, 8.741, 11.823], [0.966, 3.133, 16.996], [1.538, 7.636, 13.961], [2.717, 4.269, 16.198], [5.067, 10.221, 15.638], [0.577, 2.165, 18.998], [0.39, 10.423, 14.957], [2.603, 4.652, 20.759], [6.042, 4.259, 16.914], [4.93, 2.105, 15.776], [3.988, 6.498, 14.919], [5.829, 0.642, 14.072], [0.774, 7.218, 19.187], [8.272, 8.443, 17.074], [8.89, 7.58, 11.854], [0.084, 0.311, 13.049], [3.489, 8.065, 12.358], [5.978, 6.068, 18.803], [9.725, 7.288, 17.05], [2.195, 3.627, 11.95], [7.894, 3.645, 16.885]]}, "structure_after_r2SCAN": {"cell_angstrom": [10.5, 10.5, 30.0], "elements": "Si O O O O O Si Si Si O O Si O O O O Si O Si O O Si Si O O O Si O O Si O O Si Si O Si O Si O O Si Si Si O O O O O Si O O O O O O O O O Si O O O Si O Si O Si O O O Si O Hf Hf Hf O O O O O O O O O O O O Hf Hf Hf O O Hf Hf Hf O Hf Hf O Hf Hf O O O O O Hf O O O Hf Hf O Hf O O O Hf O Hf O O O O O O O O Hf O O O O O O Hf Hf Hf O Hf O O O O Te O Te Dy O O Te O Te O O O O O O Te O O O Dy O O Te", "tags": "11100010111010010101100000010100011110001100100101010010101101101001010122221122211221111112112221212121112211112111221221111222221221212221112211111111111111111111111", "positions_angstrom": [[8.604, 4.313, 11.085], [8.915, 5.405, 9.96], [7.437, 9.213, 9.874], [1.648, 9.165, 5.721], [3.771, 7.743, 5.343], [7.476, 1.032, 5.984], [3.197, 2.274, 11.959], [8.667, 5.42, 8.397], [7.121, 4.557, 13.781], [3.74, 2.048, 13.476], [7.256, 3.485, 10.501], [5.131, 8.196, 6.13], [1.284, 8.852, 11.514], [7.151, 5.95, 8.278], [3.136, 3.356, 7.287], [5.942, 6.754, 16.585], [9.757, 3.975, 6.375], [8.069, 4.775, 12.513], [4.71, 3.02, 7.259], [4.593, 2.635, 11.197], [1.711, 4.327, 9.504], [0.182, 9.459, 6.337], [2.316, 7.725, 6.04], [6.136, 0.165, 8.007], [9.752, 8.157, 6.0], [8.655, 4.036, 7.564], [6.038, 0.501, 6.447], [4.883, 9.643, 10.364], [9.465, 2.635, 5.57], [1.233, 4.534, 11.074], [4.958, 1.707, 6.321], [1.26, 6.576, 5.62], [10.224, 6.617, 6.185], [4.539, 8.216, 11.115], [9.351, 9.355, 15.295], [5.904, 2.583, 10.212], [8.129, 4.302, 15.013], [5.891, 5.716, 7.289], [1.317, 1.88, 8.588], [0.708, 3.971, 7.092], [6.204, 10.239, 9.564], [5.256, 1.992, 14.044], [0.189, 0.71, 8.747], [9.818, 6.382, 7.756], [5.718, 8.403, 14.621], [0.458, 9.828, 7.913], [9.933, 0.17, 5.621], [6.522, 1.106, 10.356], [9.016, 1.282, 6.338], [2.363, 0.909, 11.566], [6.062, 6.858, 6.114], [0.079, 0.377, 10.332], [9.345, 1.273, 7.958], [4.539, 5.926, 8.18], [3.65, 7.43, 10.018], [2.402, 7.455, 7.65], [1.525, 6.084, 11.603], [9.585, 5.311, 5.447], [1.02, -0.052, 11.601], [6.315, 5.918, 14.028], [4.741, 8.423, 7.701], [5.979, 7.575, 11.526], [1.918, 7.558, 12.318], [5.104, 2.772, 8.803], [5.462, 6.814, 15.079], [5.697, 9.625, 5.624], [1.774, 3.389, 8.157], [10.211, 3.89, 11.32], [5.662, 4.224, 6.689], [7.866, 4.337, 18.443], [3.788, 7.325, 8.457], [6.181, 3.219, 13.566], [4.396, 4.201, 23.984], [7.896, 9.453, 24.002], [6.146, 1.536, 22.887], [7.896, 0.421, 22.61], [2.624, 7.082, 20.782], [4.931, 2.139, 18.658], [6.147, 8.159, 24.371], [4.397, 2.948, 22.399], [7.899, 8.203, 22.417], [9.64, 4.316, 20.214], [6.349, -0.229, 16.804], [6.144, 5.348, 24.417], [6.142, 0.102, 24.423], [2.808, 1.67, 17.314], [6.356, 9.544, 20.17], [2.604, 5.947, 19.047], [4.417, 8.507, 20.287], [4.239, 3.15, 16.999], [6.204, 7.098, 20.716], [4.396, 0.42, 22.602], [9.804, 5.578, 18.511], [0.909, 3.285, 20.301], [4.395, 9.455, 23.999], [0.895, 0.422, 22.603], [0.896, 4.202, 23.989], [7.848, 3.129, 20.28], [4.398, 8.2, 22.416], [6.132, 0.522, 18.882], [7.894, 4.201, 23.988], [1.13, 4.467, 18.517], [2.646, 0.105, 24.42], [0.093, 1.3, 15.577], [8.544, 9.441, 18.271], [4.096, 4.53, 18.536], [2.647, 6.791, 22.896], [9.642, 2.909, 24.362], [9.626, 1.816, 20.794], [2.611, 9.554, 20.544], [4.438, 3.289, 20.324], [0.862, 8.404, 20.346], [9.649, 8.161, 24.373], [7.963, 8.198, 20.318], [6.152, 4.299, 20.376], [9.593, 9.59, 20.64], [7.896, 5.676, 22.604], [9.645, 1.539, 22.891], [7.986, 7.001, 18.576], [9.647, 6.792, 22.897], [2.648, 5.35, 24.417], [4.301, 10.052, 18.774], [4.253, 7.184, 18.852], [9.585, 7.04, 20.788], [2.679, 1.825, 20.584], [2.647, 2.909, 24.355], [0.891, 2.949, 22.405], [9.647, 0.104, 24.424], [2.646, 1.538, 22.886], [7.895, 2.949, 22.402], [2.376, 6.658, 16.923], [9.646, 5.349, 24.417], [0.897, 5.674, 22.603], [0.872, 9.843, 18.734], [0.896, 8.2, 22.415], [9.679, 0.462, 19.226], [0.896, 9.456, 23.998], [6.146, 6.792, 22.896], [6.144, 2.907, 24.356], [2.521, 0.507, 19.036], [7.949, 1.599, 18.812], [6.164, 1.735, 20.746], [4.397, 5.674, 22.598], [2.646, 8.162, 24.369], [2.16, 5.944, 15.258], [9.713, 4.165, 16.92], [7.577, 8.697, 11.778], [1.011, 2.865, 16.79], [1.52, 7.548, 13.888], [2.738, 4.049, 15.96], [5.095, 10.027, 15.452], [0.654, 1.877, 18.783], [0.482, 10.136, 14.862], [2.641, 4.396, 20.564], [6.068, 4.08, 16.74], [5.077, 1.889, 15.643], [3.937, 6.33, 14.721], [5.842, 0.438, 13.877], [0.796, 6.94, 18.988], [8.36, 8.13, 16.816], [8.9, 7.523, 11.739], [0.189, 0.194, 13.016], [3.518, 8.041, 12.353], [6.015, 5.82, 18.598], [9.791, 6.954, 16.812], [2.211, 3.55, 11.942], [7.897, 3.39, 16.688]]}, "notes_on_the_results": {"known_limit": "Where our DFT code holds a lanthanide's 4f shell in the core, it uses pslibrary's PAW files with an added f projector. That projector was set by agreement with VASP, so a repeat in VASP isn't wholly independent. "}, "run_times": ["melt and quench of 2 cells with the learned potential PET-MAD, 64 runs (167 atoms): 2,079 to 9,464 s each on 4 vCPUs (AMD EPYC, Intel Xeon).", "r²SCAN relaxation in our DFT code, 127 runs (167 atoms): 166 to 764 s each on 16 vCPUs (AMD EPYC, Intel Xeon).", "HSE06 single point in our DFT code, 4 runs (167 atoms): 463 to 773 s each on 16 vCPUs (AMD EPYC)."]}